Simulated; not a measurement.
{"formula": "Ba8Pt3Ag2", "space_group": "C2/m", "property": "orbital make-up of the electronic states", "method": {"name": "r²SCAN, with Löwdin's projections of the states", "program": "our DFT code", "known_error": "In our tests on 61 crystals, our DFT code and VASP agreed within 0.05 eV on a centre and 1 point on a share nine times in ten, but another choice of orbitals often changes a share by 10 to 60% of itself, and typically moves a centre by 0.1 eV, or by 0.3 for an early metal's d and 0.7 for a metal's p."}, "notes": ["Our DFT code projects the states on free atoms' orbitals, made orthogonal by Löwdin's method, and our own script averages over energy, so counts and shares are approximate.", "A shell's centre is the mean energy of the middle 80% of its filled states, over all its element's atoms, and its marks are the means around their 10% and 90% points. Its count includes its share of the bonds, so a formally empty shell has one too.", "Energies are from the Fermi level, and states are counted down to −12 eV, or −17 for Ba 5p. A shell may have gaps between its marks, so its centre is a mean and needn't be a level. Weight in a distant band can pull a mark far out, and the centre too.", "Densities of states are of both spins, and are converged to about 5%, except beside narrow peaks and in dips. Those at the Fermi level are averaged over about 0.1 eV, so beside a steep edge they take in its tail.", "The rest of the states lies in shells that aren't named, such as most elements' outer s, or in no orbital, as between the atoms. Most metals' empty p shells aren't projected on, so their neighbours' counts and shares take in part of that weight.", "The empty d shell of Ba is projected on for the shares, and not for the counts.", "The d shell of Ba is wide enough to take in part of the neighbours' states, so its weight at the Fermi level can be too high.", "These states are calculated without spin–orbit coupling, which would split Ba 5p and Pt 5d."], "values": {"filled_shells": {"Ba 5p": {"electrons_per_atom": 6.0, "centre_eV": -14.3, "lower_mark_eV": -14.5, "upper_mark_eV": -14.1}, "Pt 5d": {"electrons_per_atom": 9.5, "centre_eV": -2.99, "lower_mark_eV": -3.2, "upper_mark_eV": -2.8}, "Ag 4d": {"electrons_per_atom": 9.9, "centre_eV": -5.03, "lower_mark_eV": -5.1, "upper_mark_eV": -5.0}}, "states_at_the_fermi_level_per_eV_per_atom": 0.52, "mean_states_per_eV_per_atom_in_ranges_from_the_fermi_level": {"−1.5 to 0 eV": 0.41, "−0.3 to 0 eV": 0.45, "0 to 0.3 eV": 0.72, "0 to 1.5 eV": 1.23}, "shares_at_the_fermi_level_percent": {"Ba 5d": 65, "Pt 5d": 2, "the rest": 33}, "states_at_the_fermi_level_per_eV_per_atom_of_its_element": {"Ba 5d": 0.55, "Pt 5d": 0.045, "Ag 4d": 0.013}}, "structure": {"cell": {"a": 15.328, "b": 9.285, "c": 7.952, "beta": 90.19}, "sites": [["Ba", "4i", 0.1099, 0, 0.3305], ["Ba", "4i", 0.3856, 0, 0.6478], ["Ba", "8j", 0.1155, 0.239, 0.829], ["Pt", "2a", 0, 0, 0], ["Pt", "4h", 0, 0.2529, 0.5], ["Ag", "4i", 0.2567, 0, 0.0001]], "relaxed_in": "r²SCAN", "starting_structure": "a calculated one from the Alexandria database"}, "ground_state": {"method": "r²SCAN", "program": "our DFT code", "energy_above_hull_meV_per_atom": 44, "magnetic_order": "none"}, "notes_on_the_results": {"notes": ["Within 1.5 eV of the Fermi level the density of states, per eV and atom and averaged over about 0.1 eV, is highest (1.70) at +1.25 eV. Unaveraged, it is under 0.002, as in a gap or a very light band, from about −1.98 to −1.18 eV."]}, "run_times": {"this_property": ["Our DFT code, r²SCAN single point with density of states, 2 runs (13 atoms, 5×5×5 k-mesh, 9×9×9 k-mesh for the density of states): 57 to 63 s each on 16 vCPUs (AMD EPYC).", "Of these, the runs added for the analysis of the shells (methods run: r²SCAN) used 17 vCPU-minutes.", "Of these, the runs added for the analysis of the Fermi level (methods run: r²SCAN) used 15 vCPU-minutes.", "A calculation may also rest on runs that weren't added for it."]}}